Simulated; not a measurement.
{"formula": "AgHg2AlSe4", "space_group": "I-42m", "property": "core-level binding energy in X-ray photoemission", "of": {"line": "Al 2p3/2"}, "method": {"name": "HSE06 without the valence electrons' spin–orbit coupling, with a core electron taken out of one atom in a supercell of 64 atoms, and the valence electrons relaxed (ΔSCF)", "program": "dft", "known_error": "In our tests without moments, this calculation in HSE06 missed 25 measured lines of B to Ti by 0.45 eV on average, mostly on the low side."}, "notes": ["The hole leaves the supercell charged. The DFT code adds 0.19 eV for its periodic images, with the electrons' permittivity of 8.9 to 9.0 that it gives in r²SCAN.", "Counted from the valence band's top, an energy tells as much of that top as of the atom's charge, and a spectrum that is counted from the Fermi level would lie higher.", "The energies are the calculation's own, with no measured line to set their scale. In the supercell, the DFT code's search for a lower state of the electrons was off. Satellites, vibrations and surfaces are left out.", "The remaining notes are on the crystal's structure and ground state.", "r²SCAN+rVV10 puts Cu's and Ag's filled d levels too high, so such a compound's gap is typically 0.6 to 1.1 eV too narrow, and can close."], "values": {"binding_energy_from_the_valence_band_top_eV": 72.99, "counted_from": "the valence band's top"}, "structure": {"cell": {"a": 6.065, "c": 11.549}, "sites": [["Ag", "2a", 0, 0, 0], ["Hg", "4d", 0, 0.5, 0.25], ["Al", "2b", 0, 0, 0.5], ["Se", "8i", 0.233, 0.233, 0.3857]], "relaxed_in": "r²SCAN+rVV10", "starting_structure": "a calculated one from the Alexandria database"}, "ground_state": {"method": "r²SCAN+rVV10", "program": "dft", "energy_above_hull_meV_per_atom": 17, "magnetic_order": "none"}, "notes_on_the_results": {"notes": ["The same calculation in plain r²SCAN gives 74.84 eV. Part of that difference is the core's own, and alike in all of the element's crystals."]}, "run_times": {"this_property": ["HSE06 single point (8 atoms, 72 k-points): 28 s on 16 vCPUs (AMD EPYC).", "r²SCAN DFPT permittivity and Born charges with their ground state (8 atoms, 147 k-points, further k-points of its own for the field's response): 24 s on 16 vCPUs (AMD EPYC).", "pydefect, image-charge correction: 1 s on 4 vCPUs (AMD EPYC).", "HSE06 ΔSCF core-level binding energy from a ground state and a spin-polarised core-hole run (64 atoms, 9 k-points): 48 min on 32 vCPUs (Intel Xeon).", "r²SCAN+rVV10 single point (8 atoms, 72 k-points): 8 s on 4 vCPUs (AMD EPYC).", "r²SCAN single point (8 atoms, 72 k-points): 11 s on 4 vCPUs (AMD EPYC).", "r²SCAN ΔSCF core-level binding energy from a ground state and a spin-polarised core-hole run (64 atoms, 9 k-points): 2.8 min on 16 vCPUs (AMD EPYC).", "Together these used 27 vCPU-hours."]}}